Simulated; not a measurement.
{"step": "COH* → CO* + H*", "face": "TiN(100)", "about": "Part of a network of reactions for the thermal atomic layer deposition of TiN on itself. The slab was cut from the crystal at rev-vdW-DF2's lattice (a = 4.230 Å), and is 6.4 Å thick, with its lowest 50% of atoms held and N and Ti outermost. In rev-vdW-DF2 it had the lowest surface energy of 6 endings with the film's own formula, of 6 low-index faces that aren't polar, each in its smallest cell. In rev-vdW-DF2's tests of this slab with Cl, CO and an adatom, a finer k-mesh than the energies' moved an energy of adsorption by up to 0.03 eV (1.4%), a wider cell (where the site was the same) by 0.010 eV (0.5%), and more held layers by 0.12 eV (6.2%), where the percentages are of those energies' mean size. Its low work function can bring the program's warning of density in the vacuum, but 7.5 Å more vacuum moved the energies of NH₃, NH₂ and Br by under 0.001 eV (0.1% of their binding). Vibrations are taken on a rigid slab, so by the reduced mass the stretch of a bond to one of its N, other than H's, can be a quarter or more too low.", "method": "Plane-wave PAW DFT in our DFT code. rev-vdW-DF2 made the structures and vibrations, from starts that learned potentials proposed, and r²SCAN+rVV10, optB88-vdW and RPBE are single points on those structures. optB88-vdW is close kin to rev-vdW-DF2, so their agreement shows little, and RPBE has no dispersion, so it binds large fragments too weakly. A star marks what is adsorbed. Each fragment is alone in its cell on a clean face, where a film that grows is crowded and rough. Energies are electronic, with no zero-point energy unless they say so. The slab is Ti48N48, with its lowest 48 atoms held, in a cell of 1.07 nm² by 22.5 Å, with a dipole correction. Its k-mesh is 2×2 shifted for structures and 3×3 for energies, which are extrapolated from a Gaussian smearing of 0.2 eV. Each energy had a search for lower electronic states. rev-vdW-DF2's also tested for a magnet, and the other methods have spin only where it found one. Wavenumbers are with the slab held still, so by the reduced mass the stretch of a bond to one of its atoms is too low, by up to about half where that atom is much the lighter. Reactants and products are each at their lowest found, and apart, from runs that aren't among those timed here. Atoms count as bonded within 1.22 times the sum of their covalent radii plus 0.1 Å, and hollows of different stacking aren't told apart.", "search": "The learned potential PET-MAD began 18 scans and 40 guesses with the bonds half made, and refined the lowest, which it also tried at 24 other places. Another learned potential climbed from 32 copies of the lowest tops. DFT tried 2 of the lowest paths, and a lower one may exist. Moves between sites and conformers are taken to be faster than the step. One calculator jumped between all these structures, which is the likely cause of any warning on its trajectory's energy.", "known_errors": ["Against 15 barriers of small molecules on Ru, Rh, Ir and NiAl, derived from measurements (three are those of functionals that match molecular beams, one of them RPBE), the mean absolute error was 0.41 eV (46% of the mean size) in rev-vdW-DF2, 0.50 (55%) in r²SCAN+rVV10, 0.35 (39%) in optB88-vdW and 0.16 (18%) in RPBE. On average rev-vdW-DF2 put the 7 from the gas 0.56 eV (77%) too low, the 5 splittings on the surface 0.29 eV (31%) too low and the 3 recombinations 0.28 eV (22%) too high. In rev-vdW-DF2, 29 differences between them of over 0.2 eV (0.87 on average) were 58% off, and 86% had the right sign. So rev-vdW-DF2 missed our pass mark (0.2 eV and 25%, with differences under 50% off and 85% right in sign). RPBE met it. Trends between faces are barely tested. No measured case had a halogen, a precursor or a large ligand, or was on Mo or a silicide.", "A random 162 steps were searched again on PET-MAD alone, about three times as hard and from another seed. In rev-vdW-DF2 its top was over 0.1 eV lower (about 14% of a typical barrier) in 24, and that much higher in 11. Only 10 of the lower ones were converged saddles that lead to the products, and those were at most 0.5 eV lower.", "As a test of the program alone, VASP made r²SCAN+rVV10 single points on the same structures for 1099 steps of smaller fragments without spin. Its barriers differed from our DFT code's by a mean 0.004 eV (0.6% of their mean size), and by at most 0.03."], "outcome": "The top is a saddle that was converged on DFT's forces, with a negative curvature along its mode. DFT relaxations from its two sides gave the structures before and after it. Those could stop at 0.05 eV/Å, so either may be a shelf and no true minimum.", "top_above_the_reactants_eV": {"rev-vdW-DF2": 0.77, "r²SCAN+rVV10": 0.86, "optB88-vdW": 0.83, "RPBE": 0.91, "range": "0.14 eV, 17% of their mean size (0.09 eV without RPBE)"}, "reaction_energy_eV": {"rev-vdW-DF2": -0.77, "r²SCAN+rVV10": -0.86, "optB88-vdW": -0.95, "RPBE": -1.05, "range": "0.28 eV, 31% of their mean size (0.18 eV without RPBE)", "signs": "agree"}, "rates": {"about": "By transition-state theory, at kT/h over the highest in free energy of the top and the two sides, with no tunnelling, diffusion or count of equivalent paths. Where two fragments meet, a constant is per site, and is to be multiplied by both coverages. The adsorbate's atoms vibrate harmonically on a rigid slab, with imaginary modes and those under 50 cm⁻¹ raised to that, which understates the entropy of what is loosely bound.", "°C": [200, 300, 400], "forward": {"rev-vdW-DF2_zero_point_change_to_the_top_eV": -0.12, "rev-vdW-DF2_prefactor_over_the_top_at_300_°C_per_s": "1.6e+12", "log10_rate_constant_per_s": {"rev-vdW-DF2": [5.3, 6.5, 7.3], "r²SCAN+rVV10": [4.4, 5.7, 6.7], "optB88-vdW": [4.6, 6.0, 6.9], "RPBE": [3.8, 5.3, 6.3], "range": [1.5, 1.2, 1.0], "range_without_RPBE": [0.9, 0.8, 0.6]}}, "backward": {"rev-vdW-DF2_zero_point_change_to_the_top_eV": 0.03, "rev-vdW-DF2_prefactor_over_the_top_at_300_°C_per_s": "1.8e+11", "log10_rate_constant_per_s": {"rev-vdW-DF2": [-5.4, -2.6, -0.6], "r²SCAN+rVV10": [-7.3, -4.1, -1.9], "optB88-vdW": [-8.0, -4.7, -2.4], "RPBE": [-9.9, -6.2, -3.7], "range": [4.5, 3.6, 3.1], "range_without_RPBE": [2.6, 2.1, 1.8]}}}, "in_rev-vdW-DF2": {"apart": {"COH*": "C to 1 N and 2 Ti", "CO*": "C to 1 Ti", "H*": "H to 1 Ti"}, "along_the_path": {"before": {"eV_against_the_top_on_the_structures_mesh": -0.48, "parting_O2–H3_Å": 0.99, "bonded": "C to 1 N and 2 Ti; O to 1 Ti"}, "top": {"eV_against_the_top_on_the_structures_mesh": 0.0, "parting_O2–H3_Å": 1.25, "bonded": "C to 1 N and 2 Ti; O to 1 Ti; H to 1 Ti"}, "after": {"eV_against_the_top_on_the_structures_mesh": -0.59, "parting_O2–H3_Å": 2.16, "bonded": "C to 1 N and 2 Ti; O to 1 Ti; H to 1 N"}}, "at_the_top": {"bonds_to_the_slab_Å": {"C1–N(s)": [1.38], "C1–Ti(s)": [2.17, 2.29], "O2–Ti(s)": [2.26], "H3–Ti(s)": [2.08]}, "own_bonds_Å": {"C1–O2": 1.36, "O2–H3": 1.25}, "bader_charge_e": -0.09, "bader_charges_e": {"C1": 0.55, "O2": -1.1, "H3": 0.47}, "work_function_eV": {"clean": 3.17, "with_it": 3.66}, "d_band_centre_of_the_bonded_atoms_when_clean_eV": 0.79, "largest_move_of_a_slab_atom_Å": 0.17, "wavenumbers_cm-1": "1347i 191 321 410 502 803 1085 1218 1448", "structure_Å": "C1 0.00 0.00 1.20; O2 0.73 0.93 1.87; H3 0.83 1.99 1.21; Ti(s) 1.74 0.68 -0.13; Ti(s) -0.05 -1.79 -0.03; N(s) -0.54 0.44 0.01"}}, "run_times": ["a search for a fragment's poses with the learned potential PET-MAD (99 atoms): 210 s on 16 vCPUs (AMD EPYC).", "a search for a step's saddles with the learned potential PET-MAD (99 atoms): 1,154 s on 16 vCPUs (AMD EPYC).", "rev-vdW-DF2 search for a saddle and its ends in our DFT code, with the learned potential PET-MAD choosing the steps (99 atoms): 468 s on 16 vCPUs (AMD EPYC).", "rev-vdW-DF2 relaxation of a slab in our DFT code (96 atoms): 72 s on 16 vCPUs (Intel Xeon).", "rev-vdW-DF2 single point on a slab in our DFT code, with a search for lower electronic states, 3 runs (96 to 99 atoms): 50 to 317 s each on 16 vCPUs (AMD EPYC, Intel Xeon).", "r²SCAN+rVV10 single point on a slab in our DFT code, with a search for lower electronic states, 2 runs (96 to 99 atoms): 131 to 229 s each on 16 vCPUs (AMD EPYC, Intel Xeon).", "optB88-vdW single point on a slab in our DFT code, with a search for lower electronic states, 2 runs (96 to 99 atoms): 68 to 105 s each on 16 vCPUs (AMD EPYC, Intel Xeon).", "RPBE single point on a slab in our DFT code, with a search for lower electronic states, 2 runs (96 to 99 atoms): 47 to 49 s each on 16 vCPUs (AMD EPYC, Intel Xeon).", "searches for saddles and their ends with a learned potential, and not DFT (99 atoms): 19 s on one shared H100.", "rev-vdW-DF2 force constants of an adsorbate by finite differences in our DFT code (99 atoms): 232 s on 16 vCPUs (AMD EPYC)."]}